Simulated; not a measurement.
{"formula": "K2TeS4", "space_group": "C2/m", "property": "band gap", "method": {"name": "HSE06, without phonons or spin–orbit coupling, but for the values that name the coupling", "program": "dft", "known_error": "In our tests on 150 semiconductors to which it gave 1 to 4 eV, HSE06 missed the measured gap by 0.3 eV on average, and was up to about 1 eV too narrow in ionic ones."}, "notes": ["HSE06's band edges were sought on its k-mesh, at points where the ground state's bands lie at or near their edges, and where its own levels pointed to a narrower gap. So a place that symmetry doesn't fix is usually taken from those bands, and is only rough.", "The change that spin–orbit coupling makes to the gap is from HSE06 made self-consistent with it.", "In our tests on 16 gaps under 4 eV, HSE06 with the coupling was 0.2 eV narrower than measured on average, and it can be 1 eV narrower in an ionic crystal.", "Coordinates of k are in the reciprocal axes of the conventional cell."], "values": {"band_gap_eV": 2.41, "gap_type": "indirect", "valence_top_at": "near k = (0.76, 0.35, −0.31)", "conduction_bottom_at": "near k = (1, 0.29, −0.5)", "least_direct_gap_eV": 2.45, "least_direct_gap_at": "near k = (0.75, 0.39, −0.35)", "band_gap_with_spin_orbit_eV": 2.35, "least_direct_gap_with_spin_orbit_eV": 2.43}, "structure": {"cell": {"a": 10.257, "b": 7.982, "c": 4.937, "beta": 113.99}, "sites": [["K", "4i", 0.3236, 0, 0.6867], ["Te", "2a", 0, 0, 0], ["S", "8j", 0.0788, 0.243, 0.7153]], "relaxed_in": "r²SCAN+rVV10", "starting_structure": "a calculated one, made by putting other elements into a structure from the Materials Project or the Crystallography Open Database and relaxing it with the learned potential PET-OMat"}, "ground_state": {"method": "r²SCAN+rVV10", "program": "dft", "energy_above_hull_meV_per_atom": 12, "band_gap_eV": 1.81, "band_gap_with_spin_orbit_eV": 1.79, "magnetic_order": "none"}, "notes_on_the_results": {"notes": ["At their nearest, the two edges' k-points lie 0.26 Å⁻¹ apart."]}, "run_times": {"this_property": ["HSE06 single point with band energies, 2 runs (7 atoms): 11 s (75 k-points, bands at 8 k-points) and 19 s (30 k-points, bands at 3 k-points) on 16 vCPUs.", "HSE06+SOC single point with band energies (7 atoms, 30 k-points, bands at 3 k-points): 43 s on 16 vCPUs (AMD EPYC).", "Together these used 19 vCPU-minutes."]}}